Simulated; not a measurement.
{"material": "amorphous Ti₆₅Al₃₅ oxide", "nominal_atomic_percent": {"Al": 12.39, "O": 64.6, "Ti": 23.01}, "how_its_cells_were_made": "The learned potential PET-MAD-S 1.6 cooled 6 melts of about 98 atoms (starting temperature 2900 to 3400 K) at 63 to 74 K/ps, with its pressure corrected to DFT's, to 45% of their starting temperature, and then to 300 K in a few ps. VASP, in r²SCAN+rVV10 without spin, then relaxed each glass's atoms and volume at 0 K. Springs kept the hot anions from pairing. So fast a quench leaves more disorder than a real glass has, and the composition may really crystallise or unmix.", "cell": "Number 1 of 6. One cell's values scatter about the glass's.", "atoms_in_the_cell": {"Al": 12, "O": 64, "Ti": 23}, "structure": {"method": "A learned potential's quench, last relaxed in r²SCAN+rVV10 by our DFT code.", "cubic_cell_side_angstrom": 10.332, "positions_angstrom": {"Al": [[5.16, 2.53, 9.04], [1.19, 5.22, 8.69], [1.78, 3.85, 5.29], [10.17, 8.71, 4.98], [6.43, 4.66, 6.31], [5.25, 7.43, 6.8], [2.76, 3.17, 2.25], [5.29, 1.98, 2.05], [2.5, 8.83, 7.01], [2.27, 0.7, 0.9], [4.91, 2.46, 5.54], [7.69, 2.8, 0.88]], "O": [[2.57, 0.24, 7.14], [4.7, 3.75, 2.38], [1.26, 3.72, 9.48], [5.13, 0.77, 6.08], [1.91, 5.64, 4.87], [5.18, 0.76, 8.81], [9.17, 6.95, 4.96], [3.4, 2.59, 8.37], [8.84, 1.54, 0.38], [8.23, 5.15, 3.07], [6.33, 3.52, 4.87], [3.56, 1.76, 1.47], [8.61, 9.11, 5.67], [6.58, 5.12, 1.18], [7.17, 7.22, 6.98], [10.03, 9.48, 10.26], [1.35, 1.16, 9.75], [6.54, 8.37, 3.38], [9.45, 2.58, 8.53], [1.14, 0.1, 2.2], [3.6, 7.74, 6.06], [5.13, 6.13, 2.8], [10.2, 5.28, 7.6], [6.54, 5.96, 4.88], [9.02, 4.0, 0.65], [1.14, 2.52, 1.6], [6.09, 2.43, 0.25], [5.03, 8.51, 8.23], [0.13, 0.26, 4.84], [7.48, 9.7, 10.13], [4.1, 9.2, 3.7], [5.57, 8.28, 0.93], [10.15, 0.24, 7.71], [0.47, 5.58, 2.35], [1.23, 8.29, 5.94], [1.99, 2.76, 3.87], [9.8, 7.77, 8.18], [8.75, 9.85, 2.41], [4.82, 1.63, 3.89], [1.34, 8.11, 1.0], [5.64, 3.19, 7.28], [8.7, 2.28, 5.91], [9.41, 2.21, 3.22], [4.68, 4.34, 9.51], [6.04, 0.31, 2.19], [7.35, 0.65, 4.52], [2.6, 5.53, 7.77], [7.0, 2.83, 2.53], [5.14, 5.68, 7.04], [8.01, 4.69, 6.99], [3.35, 9.69, 0.43], [8.8, 7.47, 1.48], [10.23, 4.21, 5.01], [0.58, 8.08, 3.51], [2.36, 8.31, 8.69], [1.14, 2.9, 6.73], [8.04, 6.12, 9.52], [0.85, 6.27, 10.01], [7.65, 0.32, 7.69], [3.72, 6.73, 0.36], [5.93, 8.83, 5.76], [3.55, 3.63, 5.82], [2.9, 7.15, 2.85], [2.77, 4.69, 1.32]], "Ti": [[1.86, 1.62, 7.99], [4.72, 7.88, 2.54], [7.18, 9.35, 1.57], [6.34, 4.8, 3.23], [0.14, 2.75, 0.08], [2.34, 7.32, 4.64], [9.83, 5.55, 3.92], [3.89, 4.38, 7.58], [8.33, 5.76, 0.96], [9.57, 3.56, 7.06], [9.02, 0.46, 6.35], [0.64, 1.41, 3.43], [8.85, 0.28, 9.34], [10.19, 8.85, 1.93], [5.85, 10.18, 7.53], [7.86, 2.26, 4.18], [4.62, 5.07, 0.83], [5.51, 10.23, 4.27], [0.68, 8.11, 9.47], [8.59, 6.39, 7.85], [1.83, 6.33, 1.43], [4.12, 8.41, 9.92], [7.37, 7.69, 5.06]]}}, "density": {"method": "The volume that VASP's r²SCAN+rVV10 gave after the learned potential's quench.", "known_error": "It was 4% from the measured density (root mean square) in 45 oxide glasses and dense films.", "g_per_cm3": 3.69}, "thermal_conductivity": {"method": "Calculated by the harmonic theory of Allen and Feldman, in r²SCAN+rVV10 without spin, by our plane-wave PAW DFT code. That relaxed the cell's atoms again at its volume, to 0.003 eV/Å, and found its force constants by perturbation theory, at 500 eV and Γ. They were interpolated to 4×4×4 wavevectors, with the long-ranged forces of the Born charges. A mode's diffusivity sums its couplings to the others by the heat flux, and we gave that sum's delta function a Gaussian's standard deviation of 1.3 meV, which is four spacings of the lower half of the modes. The modes have Bose–Einstein statistics, and the structure is frozen at every temperature. Anharmonicity, the long free paths of sound waves, any electrons' heat and a film's interfaces are left out.", "known_error": "It usually reads low, and it failed its check on films. For about 55 bulk oxide glasses at room temperature, it gave a median 0.8 of the measured value, and 0.65 to 1.1 for eight in ten. About a quarter of those were measured as diffusivities, which we multiplied by our own heat capacities. For 19 oxide and nitride films the median was 0.8 too, but that range was 0.5 to 1.6, and it predicted the changes between one laboratory's films no better than assuming none. In–Zn and In–Ga–Zn oxides read 0.45 to 0.75, and no oxide of Hf or Zr could be checked. Other temperatures are nearly unchecked, and the cold values can be much lower still, as Si₃N₄'s was at 100 K.", "cautions": ["Some of these results are doubtful; see the notes after them."], "at_300_k_w_per_m_k": 1.27, "along_x_y_and_z_at_300_k_w_per_m_k": [1.23, 1.31, 1.28], "by_temperature_w_per_m_k": {"100 K": 0.544, "150 K": 0.816, "200 K": 1.02, "250 K": 1.17, "300 K": 1.27, "400 K": 1.41, "500 K": 1.49, "600 K": 1.54}, "notes_on_the_results": {"cautions": ["In this cell, some interpolated modes away from Γ are imaginary, and are left out."]}}, "dielectric_response": {"method": "Perturbation theory in r²SCAN+rVV10 by our DFT code, on a shifted 2×2×2 mesh, with the ions' part from the harmonic modes at Γ. One soft mode can dominate that part in a cell.", "known_error": "These weren't themselves checked against measurements. In 356 oxide cells both constants were a median 2% above those of a method in VASP, whose static constant erred by about 25% against measured oxides. That one was 1.6 to 1.8 times too high for five of nine films with much La or Zr, and only 0.4 to 0.6 of the four highest measured constants, those of Nb₂O₅, SrTa₂O₆, LaLuO₃ and a bismuth borate.", "electronic_dielectric_constant": 4.6, "static_dielectric_constant": 23.0, "mean_born_charges_e": {"Al": 3.25, "O": -2.36, "Ti": 4.88}}, "run_times": ["r²SCAN+rVV10 relaxation, perturbation theory with a field and Allen–Feldman sums in our DFT code (99 atoms): 405 s on 16 vCPUs (AMD EPYC)."]}